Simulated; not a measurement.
{"formula": "Cs2Rb3Br5", "space_group": "C2/m", "property": "doping limits", "method": {"name": "r²SCAN+rVV10 supercells of the charged native defects, at one k-point, corrected for their size, and set against HSE06's band edges", "program": "VASP 6.6.1, with our DFT code for the band edges and the permittivity, and pydefect 0.10.1 for the correction", "known_error": "Where two crystals' limits differed by 0.75 eV or more, the one with the lower value had reached the higher measured carrier density in 26 of 26 p-type pairs, mostly against three oxides, and 36 of 47 n-type ones, and in wide gaps the limits can be too hopeful by 0.7 eV or more."}, "notes": ["The limits are from vacancies of Cs, Rb and Br; interstitial Cs, Rb and Br; the antisites Br on Cs, Br on Rb, Cs on Br and Rb on Br. Net charges are in brackets, with any spin. With its electrons paired, each is taken at its usual charges, or, if it has none, at growing charges of both signs, up to one that is too great for it, and beyond 4 only as far as its ions' full charges lead. Unpaired electrons are tried where one of those states has a level for them. A listed state needn't be the defect's stable one anywhere in the gap, and at a high charge may include carriers that the host traps beside it. The supercell has 50 atoms, and its images lie 12.7 Å apart. There, at one mean-value k-point, away from Γ, VASP relaxed 84 defect structures with PBEsol, and then, with r²SCAN+rVV10, each defect's best at each charge that it held. A relaxation stops, often at its first step in the second functional, once it is predicted to gain under 4 meV more in the first or 8 meV in the second, and that gain is counted. One that runs out of steps may have up to 50 meV left. The size correction (after Kumagai and Oba) uses a static permittivity of 4.7 to 5.9 by axis.", "A limit is the Fermi level at which the first of these native defects costs nothing, and says nothing of whether a dopant dissolves or is shallow. The growth may be as rich in Br as the element is at 0 K, and isn't limited by the hot gas.", "The remaining notes are on the crystal's structure and ground state.", "The gap of a halide in r²SCAN+rVV10 is typically 25 to 35% too narrow, by our tests."], "caution": "Some of these results are doubtful; see the notes after them.", "structure": {"cell": {"a": 17.857, "b": 4.737, "c": 12.73, "beta": 126.7}, "sites": [["Cs", "4i", 0.17, 0, 0.7689], ["Rb", "2a", 0, 0, 0], ["Rb", "4i", 0.3864, 0, 0.6265], ["Br", "2d", 0, 0.5, 0.5], ["Br", "4i", 0.2076, 0, 0.3034], ["Br", "4i", 0.4027, 0, 0.0834]], "relaxed_in": "r²SCAN+rVV10", "starting_structure": "a calculated one from the Alexandria database"}, "values": {"host_band_gap_eV": 5.2, "p_type_limit_above_valence_band_eV": 0.85, "n_type_limit_below_conduction_band_eV": null, "growth_for_these_limits": "the best for each doping", "are_only_lower_bounds": true}, "ground_state": {"method": "r²SCAN+rVV10", "program": "our DFT code", "energy_above_hull_meV_per_atom": 54, "magnetic_order": "none"}, "notes_on_the_results": {"notes": ["Aligned by the mean electrostatic potential, HSE06's valence-band top lies 0.46 eV below r²SCAN+rVV10's, and its conduction-band bottom 0.27 eV above r²SCAN+rVV10's, whose gap is 4.47 eV with the supercell's settings. The chemical potentials are bounded by the crystal's competing phases, calculated in our DFT code with r²SCAN+rVV10 at 0 K. Any lower form of its own formula is ignored. These energies put the crystal 54 meV per atom above its competing phases of other formulas, so it is taken as level with them, which narrows the chemical potentials' range or fixes them. No growth is in equilibrium with so unstable a crystal. Its own atoms' chemical potentials are on average 0.05 eV higher than those that are used, and one element's may be many times that, which could shift a limit either way.", "p-type limit: 0.85 eV, counted from the valence-band top into the gap. With the Fermi level there, the Br vacancy (+) and interstitial Br (+) cost nothing. This is with chemical potentials, counted from the elements at 0 K, of −3.84 eV for Cs, −3.69 eV for Rb and −0.28 eV for Br, in equilibrium with solid CsBr from the Materials Project and solid RbBr from the Materials Project.", "In that growth, with the Fermi level at the valence-band top, the formation energies, in the order in which the donors would pin it, are −0.85 eV for the Br vacancy (+), −0.85 eV for interstitial Br (+), −0.18 eV for Rb on Br (2+), −0.16 eV for Cs on Br (2+), −0.07 eV for Br on Rb (2+), 0.12 eV for interstitial Rb (+), 0.21 eV for Br on Rb (+, spin 1/2), 0.39 eV for interstitial Cs (+) and 4.34 eV for Rb on Br (+, spin 1/2). For Br on Cs (2+), Br on Rb (4+), Cs on Br (4+) and Rb on Br (4+) there is only a rough estimate from PBEsol, by which each would pin the Fermi level later. Around the Br vacancy (+), one Br atom nearby moves 2.2 Å, to lie between two empty sites, and then has 2 Cs at 3.43 Å and 4 Rb at 3.57 to 3.68 Å, while one other Br atom moves 2.2 Å towards the site.", "n-type limit: not settled, since the whole cell rearranged around one form of interstitial Br (−) and Br on Cs (2−), which might pin first. The structures that did settle put it at −0.32 eV or more, counted from the conduction-band bottom into the gap. Only with the Fermi level at that value would the Br vacancy (−) and the Rb vacancy (−) cost nothing. This is with chemical potentials, counted from the elements at 0 K, of −0.36 eV for Cs, −0.21 eV for Rb and −3.76 eV for Br, in equilibrium with solid CsBr from the Materials Project and solid RbBr from the Materials Project.", "In that growth, with the Fermi level at the conduction-band bottom, the formation energies, in the order in which the acceptors would pin it, are 0.32 eV for the Br vacancy (−), 0.32 eV for the Rb vacancy (−), 0.71 eV for the Cs vacancy (−), 1.60 eV for Br on Rb (2−), 1.57 eV for interstitial Br (−) and 4.26 eV for Br on Rb (−, spin 1/2). For Br on Cs (4−) there is only a rough estimate from PBEsol, by which it would pin the Fermi level later. Around the Br vacancy (−), its 2 nearest Rb (at first 3.26 Å away) move about 0.35 Å inwards, and its 4 nearest Cs (at first 3.76 Å away) move about 0.15 Å outwards.", "HSE06 often falls short in a gap this wide. DD-RSH-CAM, a hybrid whose exact exchange follows the crystal's screening in r²SCAN, puts the band edges 7.4 eV apart, by our DFT code and without spin–orbit coupling. With its edges in place of HSE06's, the same defects would give a p-type limit of 2.28 eV. That can't be trusted across so large a difference, but the limits from HSE06 are probably too hopeful.", "Br on Cs (4+) is left out, since it doesn't hold that charge here, and takes electrons from the valence band or from distant atoms. Br on Rb (4−), Br on Rb (3−), Cs on Br (2−), Cs on Br (−), Rb on Br (2−) and Rb on Br (−) are left out, since each doesn't hold that charge here, and gives electrons to the conduction band or to distant atoms. Whether a defect holds a charge was tested only in PBEsol or r²SCAN, so a state that is left out might be held with the Fermi level between r²SCAN's band edge and HSE06's. One of the runs for each of Br on Cs (4+), Br on Rb (2+) and Br on Rb (4+) gave no usable energy, so a cheaper form may have been missed. A hole or an electron in a wide orbital that is made of a band's own states is taken to move with that band's edge from r²SCAN to HSE06. The formation energies above include that change, which is 0.27 eV for Rb on Br (+, spin 1/2).", "A self-trapped hole in the perfect crystal, which isn't counted here, costs nothing with the Fermi level 0.93 eV above the valence-band top, so by this method it pins the Fermi level there first."]}, "run_times": {"this_property": ["Our DFT code, r²SCAN single point, 2 runs (10 atoms): 9 s (24 k-points) and 19 s (108 k-points) on 4 vCPUs (Intel Xeon).", "Our DFT code, r²SCAN single point with band energies (10 atoms, 24 k-points, bands at 74 k-points): 11 s on 16 vCPUs (Intel Xeon).", "Our DFT code, r²SCAN single point with band energies, 2 runs (10 atoms): 12 s (24 k-points, bands at 5 k-points) and 12 s (54 k-points, bands at 4 k-points) on 4 vCPUs (Intel Xeon).", "Our DFT code, HSE06 single point (10 atoms, 24 k-points): 62 s on 16 vCPUs (Intel Xeon).", "Our DFT code, r²SCAN DFPT Γ-point phonons, permittivity and Born charges with their ground state (10 atoms, 24 k-points, further k-points of its own for the field's response): 27 s on 16 vCPUs (Intel Xeon).", "pydefect, finite-size charge corrections, 96 runs: 1 to 4 s each on 4 vCPUs (AMD EPYC), summing to 3.4 min.", "Our DFT code, r²SCAN DFPT permittivity and Born charges with their ground state (10 atoms, 24 k-points, further k-points of its own for the field's response): 17 s on 16 vCPUs (Intel Xeon).", "Our DFT code, RPA@r²SCAN dielectric matrix at one q-point with its ground state (10 atoms, 3 k-points, 1,801 empty bands, 150 eV screening cutoff): 1.7 min on 16 vCPUs (Intel Xeon).", "Our DFT code, DD-RSH-CAM single point (10 atoms, 24 k-points): 90 s on 16 vCPUs (Intel Xeon).", "Its runs, timed or not, include those on the perfect crystal, and any on an element, but not those behind its hull of competing phases."]}}